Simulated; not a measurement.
{"material": "Zr₆FeAl₂ on Si(001)", "family": "metallic compounds on silicon and germanium", "design": {"semiconductor": "Si", "face": "(001)", "contact": "Zr6FeAl2"}, "name": "Zr₆FeAl₂ on Si(001)", "semiconductor": "Si", "semiconductor_face": "(001)", "contact": "Zr6FeAl2", "contact_structure": "relaxed from COD 8104156", "contact_space_group": "P-62m", "spin": "none, so any magnetic order is left out", "terminating_element": null, "segregated_element": null, "method": "Periodic cells of alternating semiconductor and contact, each with two interfaces and its own orientation of the contact, which takes the strain. The learned potential PET-MAD chose each cell's endings and arrangement. Our DFT code then relaxed all but the semiconductor's middle in r²SCAN (PAW, 480 eV). A barrier joins r²SCAN's Fermi level to the bulk's HSE06 band edges through the electrostatic potential in that middle, with spin–orbit coupling in the valence edge. It and the interface energy are means of the cell's two interfaces. The interface energy is against the bulk semiconductor and the strained contact, whose strain energy is the learned potential's, at the chemical potentials given, and against the pure element for any added atoms. A relaxation has settled once its forces are under 0.12 eV/Å and the next step promises under 0.03 eV, or once they are under 0.35 eV/Å and two steps have gained under 0.03 eV.", "check_against_measurements": {"summary": "This method failed its comparison with measurements on such contacts. Against published barriers of 12 compound contacts on Si and Ge, half of them sputtered nitrides and most with one reading, it was 0.30 eV off (root mean square). The difference between two contacts was 0.36 eV off, which is worse than the 0.26 eV of predicting none, and had the right sign in only 7 of 18 pairs that differ by 0.2 eV or more. Three of the nitrides, including the worst miss, had an amorphous layer at the interface, which the calculation lacks, but it fails without them too. SiGe and interface energies are unchecked. So these values are this method's, and aren't known to be a real contact's.", "properties": {}}, "notes": ["every interface is clean and at 0 K; the search lets the outer 3 to 4 Å of each crystal mix, which for a reactive metal can take up most or all of the contact, as that may be only 11 Å thick", "the search is short and can miss the lowest arrangement, and the barriers have no image lowering or band bending", "the k-mesh is shifted to leave out the zone's centre, so states at a band's very edge aren't sampled; a negative barrier means that the Fermi level lies in the band, and its size is rough", "VASP supplied the band edges' small steps from the k-mesh to the true extrema, and the spin–orbit shift"], "caution": "Some of these results are doubtful; see the notes after them.", "electron_barrier_eV": 0.19, "hole_barrier_eV": 0.93, "hse06_band_gap_eV": 1.12, "interface_energy_J_per_m2": -0.63, "values_are": "means over the cells", "cells_without_a_result": 0, "barrier_standard_error_eV": 0.14, "barrier_standard_error_is": "from the 0.14 eV by which such a contact's cells usually scatter", "chemical_potentials_against_the_elements_eV": {"Si": 0.0, "Zr": -0.14, "Fe": -0.82, "Al": -0.41}, "cells": [{"contact_face": "(10-11)", "contact_strains_percent": [0.5, -3.3], "area_angstrom2": 59.2, "formula": "Al8Fe4Si66Zr32", "electron_barrier_eV": 0.19, "hole_barrier_eV": 0.93, "interface_energy_J_per_m2": -0.63, "depth_of_the_deepest_atom_whose_bonding_differs_from_the_bulks_angstrom": 5.4, "k_mesh": [4, 4, 1], "largest_force_eV_per_angstrom": 0.097, "relaxation_settled": true, "thickest_mixed_layer_angstrom": 3.0, "contact_atoms": 44, "contact_atoms_over_3.6_angstrom_from_the_semiconductors": 22, "structure_from_the_learned_potential": {"lattice_angstrom": [[-7.693, 0.0, 0.0], [-3.846, -7.693, 0.0], [-0.804, -1.787, 36.748]], "species": ["Zr", "Zr", "Al", "Fe", "Zr", "Zr", "Al", "Zr", "Si", "Zr", "Zr", "Si", "Si", "Zr", "Si", "Si", "Si", "Zr", "Si", "Si", "Si", "Si", "Si", "Si", "Si", "Si", "Si", "Si", "Si", "Si", "Si", "Si", "Si", "Si", "Si", "Si", "Si", "Si", "Si", "Si", "Si", "Si", "Si", "Si", "Si", "Si", "Si", "Si", "Si", "Si", "Si", "Si", "Si", "Si", "Si", "Si", "Si", "Si", "Si", "Si", "Si", "Si", "Si", "Si", "Si", "Si", "Si", "Si", "Si", "Si", "Si", "Si", "Si", "Si", "Zr", "Zr", "Si", "Zr", "Si", "Si", "Zr", "Zr", "Si", "Zr", "Zr", "Al", "Zr", "Fe", "Al", "Zr", "Zr", "Zr", "Zr", "Zr", "Al", "Zr", "Fe", "Al", "Zr", "Zr", "Zr", "Zr", "Zr", "Al", "Zr", "Fe", "Al", "Zr", "Zr", "Zr"], "cartesian_positions_angstrom": [[-7.787, -1.922, -13.62], [-6.56, -4.906, -13.433], [-9.436, -4.348, -13.007], [-5.18, -7.484, -12.775], [-8.806, -7.291, -12.625], [-2.625, -1.741, -11.724], [-5.589, -2.361, -11.694], [-4.185, -4.924, -11.38], [-6.553, -6.565, -11.274], [-7.658, -0.453, -10.6], [-7.942, -4.056, -10.418], [-9.718, -6.095, -10.443], [-3.918, -2.943, -9.59], [-4.14, -0.124, -9.317], [-5.982, -5.686, -9.1], [-1.795, -1.871, -9.009], [-6.084, -2.105, -8.903], [-3.438, -5.591, -8.247], [-9.412, -3.712, -7.573], [-5.726, -7.611, -7.64], [-5.796, -3.926, -7.474], [-5.921, -0.183, -7.409], [-7.795, -0.001, -6.081], [-3.867, -0.011, -6.177], [-7.647, -3.849, -6.063], [-3.766, -3.815, -6.143], [-3.846, -5.77, -4.76], [-7.693, -5.77, -4.76], [-7.693, -1.923, -4.76], [-3.846, -1.923, -4.76], [-5.77, -1.923, -3.4], [-1.923, -1.923, -3.4], [-5.77, -5.77, -3.4], [-9.616, -5.77, -3.4], [-5.77, 0.0, -2.04], [-1.923, 0.0, -2.04], [-5.77, -3.846, -2.04], [-9.616, -3.846, -2.04], [-3.846, -3.846, -0.68], [-7.693, -3.846, -0.68], [0.0, 0.0, -0.68], [-3.846, 0.0, -0.68], [-3.846, -1.923, 0.68], [-7.693, -1.923, 0.68], [-3.846, -5.77, 0.68], [-7.693, -5.77, 0.68], [-9.616, -5.77, 2.04], [-5.77, -5.77, 2.04], [-5.77, -1.923, 2.04], [-1.923, -1.923, 2.04], [-9.616, -3.846, 3.4], [-5.77, -3.846, 3.4], [-5.77, 0.0, 3.4], [-1.923, 0.0, 3.4], [-3.846, 0.0, 4.76], [0.0, 0.0, 4.76], [-3.846, -3.846, 4.76], [-7.693, -3.846, 4.76], [-7.717, -5.76, 6.127], [-3.835, -5.787, 6.086], [-3.806, -1.908, 6.128], [-7.732, -1.932, 6.148], [-5.752, -5.812, 7.411], [-5.758, -1.906, 7.423], [-9.653, -5.767, 7.495], [-1.94, -1.924, 7.583], [-5.565, -3.873, 8.714], [-5.792, -0.015, 8.819], [-2.007, -3.885, 8.919], [-5.776, -7.64, 8.882], [-7.555, -4.066, 9.82], [-7.778, -7.645, 10.279], [-3.8, -7.414, 10.305], [-3.862, -3.952, 10.504], [-6.05, -2.017, 10.832], [-5.908, -5.819, 11.139], [-3.263, -1.794, 11.636], [-9.024, -3.785, 11.886], [-0.792, -1.088, 12.038], [-3.132, -5.812, 12.243], [-8.672, -7.538, 13.011], [-4.613, -3.65, 13.242], [-7.164, -5.188, 13.492], [-4.891, -6.851, 13.994], [-7.282, -2.296, 14.188], [-2.552, -1.743, 14.284], [-9.55, -4.579, 14.892], [-6.181, -4.308, 15.362], [-10.203, -7.406, 15.574], [-7.355, -6.768, 15.852], [-4.836, -2.118, 16.173], [-4.427, -5.335, 16.696], [-1.065, -0.849, 16.752], [-7.386, -3.701, 17.391], [-2.552, -3.225, 17.539], [-9.465, -5.999, 18.14], [-6.448, -5.974, 18.123], [-6.401, -1.118, 18.547], [-3.507, -0.602, 18.796], [-4.828, -3.521, 19.323], [-4.489, -6.725, 19.601], [-8.756, -2.273, 19.844], [-7.343, -5.171, 20.392], [-2.546, -4.679, 20.752], [-9.462, -7.472, 21.119], [-6.464, -7.479, 21.045], [-6.412, -2.554, 21.492], [-3.496, -2.077, 21.861], [-4.938, -4.915, 22.488], [-0.616, -0.422, 22.465]]}, "structure_relaxed_in_r2scan": {"lattice_angstrom": [[-7.693, 0.0, 0.0], [-3.846, -7.693, 0.0], [-0.83, -1.816, 36.75]], "species": ["Zr", "Zr", "Al", "Fe", "Zr", "Zr", "Al", "Zr", "Si", "Zr", "Zr", "Si", "Si", "Zr", "Si", "Si", "Si", "Zr", "Si", "Si", "Si", "Si", "Si", "Si", "Si", "Si", "Si", "Si", "Si", "Si", "Si", "Si", "Si", "Si", "Si", "Si", "Si", "Si", "Si", "Si", "Si", "Si", "Si", "Si", "Si", "Si", "Si", "Si", "Si", "Si", "Si", "Si", "Si", "Si", "Si", "Si", "Si", "Si", "Si", "Si", "Si", "Si", "Si", "Si", "Si", "Si", "Si", "Si", "Si", "Si", "Si", "Si", "Si", "Si", "Zr", "Zr", "Si", "Zr", "Si", "Si", "Zr", "Zr", "Si", "Zr", "Zr", "Al", "Zr", "Fe", "Al", "Zr", "Zr", "Zr", "Zr", "Zr", "Al", "Zr", "Fe", "Al", "Zr", "Zr", "Zr", "Zr", "Zr", "Al", "Zr", "Fe", "Al", "Zr", "Zr", "Zr"], "cartesian_positions_angstrom": [[-7.761, -1.913, -13.598], [-6.53, -4.908, -13.45], [-9.418, -4.368, -13.012], [-5.162, -7.507, -12.766], [-8.787, -7.316, -12.634], [-2.616, -1.777, -11.724], [-5.559, -2.377, -11.665], [-4.194, -4.932, -11.411], [-6.523, -6.606, -11.281], [-7.663, -0.472, -10.627], [-7.88, -4.114, -10.424], [-9.726, -6.073, -10.466], [-3.929, -2.982, -9.589], [-4.147, -0.101, -9.321], [-5.974, -5.698, -9.125], [-1.775, -1.874, -9.038], [-6.1, -2.074, -8.904], [-3.446, -5.614, -8.255], [-9.461, -3.679, -7.55], [-5.706, -7.604, -7.682], [-5.802, -3.907, -7.509], [-5.911, -0.199, -7.384], [-7.8, -0.008, -6.089], [-3.857, -0.016, -6.177], [-7.657, -3.848, -6.082], [-3.775, -3.812, -6.128], [-3.846, -5.77, -4.76], [-7.693, -5.77, -4.76], [-7.693, -1.923, -4.76], [-3.846, -1.923, -4.76], [-5.77, -1.923, -3.4], [-1.923, -1.923, -3.4], [-5.77, -5.77, -3.4], [-9.616, -5.77, -3.4], [-5.77, 0.0, -2.04], [-1.923, 0.0, -2.04], [-5.77, -3.846, -2.04], [-9.616, -3.846, -2.04], [-3.846, -3.846, -0.68], [-7.693, -3.846, -0.68], [0.0, 0.0, -0.68], [-3.846, 0.0, -0.68], [-3.846, -1.923, 0.68], [-7.693, -1.923, 0.68], [-3.846, -5.77, 0.68], [-7.693, -5.77, 0.68], [-9.616, -5.77, 2.04], [-5.77, -5.77, 2.04], [-5.77, -1.923, 2.04], [-1.923, -1.923, 2.04], [-9.616, -3.846, 3.4], [-5.77, -3.846, 3.4], [-5.77, 0.0, 3.4], [-1.923, 0.0, 3.4], [-3.846, 0.0, 4.76], [0.0, 0.0, 4.76], [-3.846, -3.846, 4.76], [-7.693, -3.846, 4.76], [-7.711, -5.759, 6.124], [-3.838, -5.791, 6.085], [-3.812, -1.906, 6.124], [-7.732, -1.931, 6.154], [-5.75, -5.824, 7.426], [-5.755, -1.906, 7.435], [-9.649, -5.752, 7.482], [-1.95, -1.918, 7.584], [-5.562, -3.884, 8.716], [-5.793, 0.001, 8.802], [-2.024, -3.882, 8.911], [-5.797, -7.649, 8.911], [-7.577, -4.052, 9.791], [-7.818, -7.638, 10.329], [-3.767, -7.383, 10.318], [-3.848, -3.898, 10.593], [-6.035, -2.045, 10.848], [-5.909, -5.793, 11.125], [-3.252, -1.776, 11.678], [-8.997, -3.736, 11.911], [-0.685, -1.031, 12.099], [-3.134, -5.766, 12.22], [-8.686, -7.512, 13.008], [-4.634, -3.62, 13.248], [-7.173, -5.176, 13.49], [-4.881, -6.794, 14.013], [-7.269, -2.261, 14.205], [-2.532, -1.72, 14.308], [-9.575, -4.575, 14.905], [-6.15, -4.28, 15.36], [-10.212, -7.377, 15.598], [-7.348, -6.797, 15.864], [-4.842, -2.131, 16.189], [-4.428, -5.362, 16.734], [-1.058, -0.862, 16.781], [-7.365, -3.712, 17.425], [-2.547, -3.223, 17.519], [-9.459, -5.983, 18.139], [-6.474, -5.99, 18.12], [-6.401, -1.11, 18.565], [-3.515, -0.633, 18.803], [-4.83, -3.547, 19.33], [-4.502, -6.756, 19.588], [-8.753, -2.287, 19.809], [-7.357, -5.179, 20.392], [-2.551, -4.709, 20.764], [-9.454, -7.501, 21.138], [-6.485, -7.491, 21.03], [-6.405, -2.582, 21.514], [-3.472, -2.089, 21.835], [-4.949, -4.92, 22.501], [-0.636, -0.437, 22.434]]}}], "notes_on_the_results": {"notes": ["the chemical potentials given are in the middle of the range that the two crystals allow; the search could add or remove atoms at those, as if from a reservoir, and the interface energy includes what that gained; had the two crystals been their only source, with pure elements left over, the same cells would give about −0.3 J/m², or less if those elements reacted in turn", "in its cell the two crystals have mixed, so the interface isn't abrupt: the barrier there is that of the mixed layer found, and not of the contact's own crystal and face, and the interface energy includes the heat of that reaction, as far as this thin cell and short search let it go"]}, "run_times": ["structure search with the learned potential PET-MAD (110 atoms): 618 s on 16 vCPUs (AMD EPYC).", "r²SCAN relaxation in our DFT code (110 atoms): 41 s on 16 vCPUs (AMD EPYC).", "r²SCAN single point in our DFT code (110 atoms): 241 s on 16 vCPUs (AMD EPYC)."]}